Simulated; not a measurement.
{"property": "core-level binding energies and their shifts (XPS)", "surface": "hydroxylated anatase TiO₂(001), with 4.7 terminal OH per nm²", "species": "H2O2 (hydrogen peroxide), adsorbed whole. No atom of it is within bonding distance of the surface. It donates 2 hydrogen bonds and accepts 2 hydrogen bonds.", "structure_from": "r²SCAN+rVV10 in our DFT code relaxed it, after a search with a learned potential. It's the lowest structure found in which the adsorbate stays whole, and its reactions, which may lead lower, weren't searched for. In that functional it lies at -0.89 eV from the clean slab and the free adsorbate.", "series": ["Core levels after adsorption of oxidants on hydroxylated anatase TiO₂(001), with 4.7 terminal OH per nm², changing the oxidant", "Core levels after adsorption of H2O2 on hydroxylated crystalline oxides, changing the oxide"], "slab": "The slab was cut from the bulk crystal, with 4 trilayers, of which the lowest 2 are held. Split water has opened every third row of its Ti–O–Ti bridges, at places that were sought with the learned potential PET-MAD and ranked in r²SCAN+rVV10. Its back has the same ending, which is held too. Here its cell has 14 H, 80 O and 36 Ti in all, on 1.28 nm², which makes 0.78 of the added species per nm². The spacing of the opened rows is this cell's, and the slab leaves out the real clean face's reconstruction. One OH in six gives no hydrogen bond.", "definition": "A binding energy is the energy that takes one electron out of that atom's core shell, with the other electrons relaxed and the nuclei held, as in the main line of an X-ray photoelectron spectrum (XPS). It counts from the clean face's vacuum level, with the substrate's own lines held where they are on the clean face, as spectra are aligned in practice. A measured spectrum counts from the sample's Fermi level, and so lies several eV lower, so it's the distances between the lines here, the substrate's included, that compare with one. A shift is this line less the other, so that a positive one is a higher binding energy. Its initial-state part is the change in the depth of the shell's Kohn–Sham level without a hole, and its final-state part is the rest, which is negative where the hole is better screened. Satellites, multiplets and vibrations are left out.", "method": "Plane-wave PAW DFT in VASP 6.6.1, in r²SCAN, HSE06 and PBEsol, all on that one structure, with a cutoff of 450 eV, real-space projectors, Gaussian smearing of 0.05 eV, a shifted 2×2 mesh, and the Coulomb kernel cut off across the vacuum. The PAW files are H, O and Ti_sv. Each energy is the difference of two self-consistent total energies, with and without the hole (ΔSCF). The hole is spherical and has no spin, and the rest of the core is frozen. The runs have no spin. The electron leaves the slab. Our own classical correction turns the thin slab, with a hole in every cell, into a thick solid with one hole. It treats the hole as a charge in a layered dielectric (after Komsa and Pasquarello, Phys. Rev. Lett. 110, 095505, 2013), whose permittivity is the slab's own answer to a field in r²SCAN. With a hole the bands' fillings are held, with few or no empty bands, so VASP's warnings of too few bands and of their order are expected. The energy is minimised until a step gains under 3 meV, or for at most 16 steps (twice, if those still gain over 30), in PBEsol from the ground state's orbitals, and then in each other functional from the last one's. That aims at the state which grows out of the ground state, though where the hole pulls an empty level down, electrons can drift into it. HSE06 took one point of that mesh, plus r²SCAN's change from there to the whole mesh. Charges are Bader's, from critic2, and count the hole's own. They're only a rough guide to a shift, since a hole makes its atom's basin swell, and the border between two atoms of one element moves easily. So a species' gain of Bader electrons overstates what the hole draws from the slab, most of all where its atom is bonded to the surface. A bond here is a distance within about 0.4 Å of the sum of two covalent radii.", "scale": "The calculation gives only differences, so each functional is made to match one measured line of each element, which no shift depends on: O 1s at 539.9 eV in H2O gas (as given by Ozaki et al., 2016); Ti 2p3/2 at 453.8 eV from the Fermi level in titanium (as given by the X-Ray Data Booklet), with HSE06 made to match r²SCAN on TiCl4 gas instead. ", "known_errors": "Our lab check was on OH, water and small molecules on oxides, half of them on TiO₂. r²SCAN missed 14 measured shifts between two lines of one element in one sample by 0.30 eV on average, or 11% of their mean size (HSE06 by 0.31 eV and PBEsol by 0.29 eV), and by 1.1 at most, and had the right sign in 14 of the 14 of 0.2 eV or more. It missed 4 distances between lines of unlike elements by 0.34 eV on average, or 0.16% (HSE06 by 0.26 eV and PBEsol by 0.53 eV), and by 0.5 at most. That met our own marks. The scale of Ti is set in a metallic crystal, and carries over to other materials less well. On such scales r²SCAN's binding energies of gases were off from measurements by -0.1 to +0.1 eV for Sn, -1.2 to -0.3 eV for Ti, -1.1 to -0.3 eV for Cr, +0.3 to +0.4 eV for Fe and +0.2 to +0.9 eV for Co (at most 0.3%), and no other element was tested. A distance between such a line and another element's has that error too, and shifts between like compounds should be surer. On the molecules by which we chose the PAW files, r²SCAN's shifts differed on average from those of all-electron PySCF, whose whole core relaxes, by 0.03 eV for O (2%; 8 molecules; 0.05 eV in the final-state part alone) and 0.09 eV for Ti (3%; 3 molecules; 0.10 eV in the final-state part alone). In tests on a few insulators and semiconductors, a line moved by 0.03 eV on average and 0.16 at most with the holes twice as far apart, at the same coverage (21 holes, in PBEsol); by 0.03 eV on average and 0.10 at most with a thicker slab (9 holes, in PBEsol); by 0.01 eV on average and 0.08 at most with a finer k-mesh (15 holes, in PBEsol); by 0.03 eV on average and 0.13 at most with a cutoff of 600 eV and exact projectors (9 holes, in r²SCAN). Between our thin slabs of one compound, the distance of the substrate's own lines from each other varies by up to about 0.4 eV (0.7 in SrTiO₃). No shift of a surface species from a free molecule was checked against measurements, and such a one also has the error of the face's vacuum level. The lines are for this coverage, and include the field of the species in the other cells. In three PBEsol tests outside metals, a quarter of the coverage moved a line by 0.14 to 0.37 eV, or 14 to 27% of the species' change to the vacuum level. A line also depends on its structure: bonds 0.02 Å shorter moved one molecule's Hf 4f by 0.22 eV.", "substrate": {"about": "Its own lines are of a hole on one atom near the clean slab's middle, which is only 5 Å under its outermost atoms, moved by their initial-state shifts to the mean of that element's atoms there.", "binding_energy_eV": {"Ti 2p3/2": {"r²SCAN": 463.5, "HSE06": 463.84, "PBEsol": 463.03}, "O 1s": {"r²SCAN": 535.65, "HSE06": 535.76, "PBEsol": 535.69}}, "standard_deviation_of_those_atoms'_levels_in_r²SCAN_eV": {"Ti": 0.06, "O": 0.12}, "electronic_permittivity_in_the_slab's_middle_in_r²SCAN": 5.6, "change_of_the_vacuum_level_from_the_clean_face's_in_r²SCAN_eV": 0.33}, "lines": [{"line": "O 1s", "atom": "O1", "which_is": "O in H2O2 (which has no bond to the surface), bonded to H and O", "atoms_like_it_with_itself": 2, "bond_lengths_ang": {"H": [0.99], "O": [1.45]}, "hydrogen_bonds": ["accepted from O, 1.70 Å from the H", "donated to O, 1.70 Å from the H"], "height_over_the_clean_face's_outermost_heavy_atom_ang": 1.7, "doubt": "Its energy was slow to settle, probably as electrons drifted into a level that the hole pulls down. So every functional's value may include some or all of that transfer, and a measured line may be split, or lie higher. ", "binding_energy_eV": {"r²SCAN": 539.15, "HSE06": 539.21, "PBEsol": 539.21}, "shifts": [{"from": "the substrate's own line", "eV": {"r²SCAN": 3.5, "HSE06": 3.45, "PBEsol": 3.52}, "initial-state_part_in_r²SCAN_eV": 1.42, "final-state_part_in_r²SCAN_eV": 2.08}, {"from": "free H2O2's O bonded to H and O", "eV": {"r²SCAN": -1.73, "HSE06": -1.68, "PBEsol": -1.76}, "initial-state_part_in_r²SCAN_eV": 0.49, "final-state_part_in_r²SCAN_eV": -2.22}], "in_r²SCAN": {"bader_charge_without_and_with_the_hole_e": [-0.65, -0.36], "species'_gain_of_bader_electrons_with_the_hole": 0.23, "correction_for_the_hole's_images_already_included_eV": 2.74}}], "agreement_of_the_functionals": {"shifts_whose_sign_they_agree_on": 2, "shifts_whose_sign_they_disagree_on": 0, "their_mean_span": "0.07 eV, or 3% of the shifts' mean size"}, "clean_face's_top_atoms'_binding_energies_in_r²SCAN_eV": ["O bonded to H and Ti, 0.1 Å deep: 536.17", "O bonded to H and Ti, 0.1 Å deep: 536.97", "O bonded to 2 Ti, 0.9 Å deep: 535.73", "O bonded to 3 Ti, 1.9 Å deep: 535.79", "O bonded to 3 Ti, 3.5 Å deep: 535.63"], "structure": {"about": "In Å, with z along the outward normal. The atoms with lines are numbered, and the rest of the species and the slab's nearest atoms follow.", "cell_ang": [[11.325, 0.0, 0.0], [0.0, 11.325, 0.0], [0.0, 0.0, 23.0]], "atoms": ["O1 0.00 0.00 0.00", "O 0.12 -1.45 -0.03", "H 0.77 0.28 -0.56", "H -0.67 -1.71 -0.57", "H 1.39 -1.93 -1.05", "O 1.95 0.56 -1.75", "H -1.24 0.51 -1.04", "O -1.91 -1.98 -1.73", "H -2.13 -1.00 -1.78", "H 2.20 -0.40 -1.81", "O -1.94 0.57 -1.75", "O 2.10 -1.99 -1.75", "Ti -1.87 -3.03 -3.18", "Ti 1.91 1.62 -3.20", "O 0.04 -2.80 -3.63", "O 0.01 1.43 -3.63"]}, "run_times": ["the ground state of a slab in VASP, in PBEsol and then r²SCAN, with its answer to a field (130 atoms): 2,222 s on 16 vCPUs (AMD EPYC).", "the ground state of a slab in VASP, in PBEsol and then r²SCAN and then HSE06 (130 atoms): 3,392 s on 16 vCPUs (AMD EPYC).", "a core hole of a slab in VASP, in PBEsol and then r²SCAN (130 atoms): 610 s on 16 vCPUs (Intel Xeon).", "a core hole of a slab in VASP, in PBEsol and then r²SCAN and then HSE06 (130 atoms): 2,535 s on 16 vCPUs (AMD EPYC)."]}